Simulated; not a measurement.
{"formula": "Tl2SrFe3F12", "space_group": "C2/m", "property": "a calculation that gave no result", "of": {"calculation": "magnetocrystalline anisotropy", "settings": {"functional": "r2SCAN", "self-consistent": false}}, "method": {"name": "magnetocrystalline anisotropy, for the crystal as relaxed in r²SCAN+U (U = 2.5 eV on Fe)", "program": "dft"}, "notes": ["The remaining notes are on the crystal's structure and ground state.", "In our tests on five chlorides and bromides, the gap in r²SCAN with a U was up to 1.5 eV too narrow. We have tested no fluoride, whose gap may be several eV too narrow.", "r²SCAN+U can choose the wrong magnetic order, or give one to a crystal that really has none.", "With a U, an order of the d orbitals can distort a crystal far more than it really does."], "caution": "The crystal's structure or ground state is in some doubt; see the notes after the results.", "structure": {"cell": {"a": 11.91, "b": 7.586, "c": 7.117, "beta": 119.61}, "sites": [["Tl", "4i", 0.3758, 0, 0.6018], ["Sr", "2a", 0, 0, 0], ["Fe", "2c", 0, 0, 0.5], ["Fe", "4e", 0.25, 0.25, 0], ["F", "4i", 0.1315, 0, 0.4107], ["F", "4i", 0.2712, 0, 0.0886], ["F", "8j", 0.0894, 0.1879, 0.7486], ["F", "8j", 0.1502, 0.2722, 0.1424]], "relaxed_in": "r²SCAN+U (U = 2.5 eV on Fe)", "starting_structure": "a calculated one from the Alexandria database"}, "ground_state": {"method": "r²SCAN+U", "program": "dft", "energy_above_hull_meV_per_atom": 17, "magnetic_order": "ferrimagnetic", "kind_of_order_is_decided_in_this_method": false}, "notes_on_the_results": {"notes": ["The anisotropy is not settled, since the spins' response to spin–orbit coupling comes out unstable. An unstable response may be the method's fault, or the calculated collinear order may be no minimum.", "The remaining notes are on the crystal's structure and ground state.", "The crystal's relaxation began in space group R-3m with 18 atoms in the primitive cell, and didn't keep that symmetry.", "The magnetic order is undecided, since the lowest states are too close to rank with confidence."]}, "run_times": {"this_calculation": ["r²SCAN single point with force-theorem magnetic anisotropy, stopped by an error, 3 runs (18 atoms, 60 k-points, spin-polarised): 38 s to 3.2 min each on 16 vCPUs, summing to 5.7 min."]}}